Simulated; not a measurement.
{"formula": "Ag8Se2S", "space_group": "Cm", "property": "refractive index and optical absorption", "method": {"name": "r²SCAN by independent particles, moved to HSE06's gap, without excitons, local fields, phonons or spin–orbit coupling", "program": "dft", "known_error": "In our tests on 54 crystals with direct gaps over 1.2 eV, it missed the refractive index measured below the gap by 3% on average, while Abbe numbers were about a quarter too high, and absorption near the edge was often only half the measured."}, "notes": ["The onsets share the error of HSE06's gap. In our tests on 80 compounds of Cu or Ag, HSE06 missed the measured gap by 0.35 eV on average, and was usually too narrow.", "Coordinates of k are in the reciprocal axes of the conventional cell.", "The remaining notes are on the crystal's structure and ground state.", "r²SCAN puts Cu's and Ag's filled d levels too high, so such a compound's gap is typically 0.6 to 1.1 eV too narrow, and can close."], "values": {"refractive_index_at_long_wavelengths": 4.42, "electronic_permittivity": 19.6, "refractive_index_at_589_nm": 3.72, "refractive_index_at_589_nm_by_polarisation": {"nearly perpendicular to the ab plane": 4.0, "along b": 3.57, "at 9° from a": 3.66}, "birefringence_at_long_wavelengths": 0.7, "birefringence_at_589_nm": 0.424, "abbe_number": null, "onset_of_direct_absorption_at_1_per_μm_eV": 0.67, "onset_above_band_gap_eV": 0.19, "onset_of_direct_absorption_at_10_per_μm_eV": 0.86, "direct_absorption_at_589_nm_per_μm": 52, "efficiency_of_an_ideal_solar_cell_0.5_μm_thick_by_direct_absorption_percent": 12.6}, "structure": {"cell": {"a": 6.673, "b": 13.489, "c": 5.463, "beta": 118.77}, "sites": [["Ag", "2a", 0, 0, 0], ["Ag", "2a", 0.1981, 0, 0.5799], ["Ag", "4b", 0.0094, 0.328, 0.8494], ["Ag", "4b", 0.0265, 0.1879, 0.2703], ["Ag", "4b", 0.4213, 0.1029, 0.3026], ["Se", "4b", 0.3682, 0.3421, 0.6406], ["S", "2a", 0.5981, 0, 0.0327]], "relaxed_in": "r²SCAN", "starting_structure": "a calculated one from the Alexandria database"}, "ground_state": {"method": "r²SCAN", "program": "dft", "energy_above_hull_meV_per_atom": 83, "magnetic_order": "none"}, "notes_on_the_results": {"notes": ["Every transition is moved up by 0.25 eV, which makes the least direct gap 0.67 eV, as in HSE06. The band gap in HSE06 is 0.48 eV, and without phonons nothing is absorbed between the two.", "The transition across r²SCAN's least direct gap, at a point near k = (0.39, 0, −0.25), is weak: its Kane energy 2|p|²/m is 0.81 eV, as a mean over polarisations. The first transition at that point whose mean Kane energy is 1 eV or more lies 1.59 eV higher.", "Some polarisation reaches 1 per μm at 0.67 eV, and at 0.77 eV all of them do, a spread of 0.10 eV. The first polarisation lies at 5° from c and the last along b, 90° apart.", "Up to 8 eV, the mean ε₂, smoothed by 0.1 eV, has peaks of 14 at 1.0 eV and 19 at 2.0 eV.", "Light of 589 nm lies above the direct gap, so the index there is the real part of a complex one, which we haven't tested and which can change fast with the wavelength. The mean index doesn't rise from 656 nm to 486, where it is 4.33 and 3.26, so it has no Abbe number.", "Sunlight (AM1.5G) offers 66.8 mA/cm² above the band gap of 0.48 eV, of which a film 500 nm thick on a mirror, with no reflection at its front, absorbs 60.9 by direct transitions. With only the radiative loss of a perfect absorber with that gap, a film's efficiency would be 12.6%."]}, "run_times": {"this_property": ["HSE06 single point with band energies, 3 runs (11 atoms, 75 k-points): from 65 s (bands at 15 k-points) to 2.0 min (bands at 14 k-points) on 16 vCPUs, summing to 4.5 min.", "HSE06 single point (11 atoms, 75 k-points): 68 s on 16 vCPUs (Intel Xeon).", "r²SCAN single point with independent-particle optics (11 atoms, 168 k-points, 84-point k-mesh for the optics, 138 bands, k·p interpolation between the k-points): 2.0 min on 4 vCPUs (Intel Xeon).", "r²SCAN single point with independent-particle optics (11 atoms, 168 k-points, 1 k-point for the optics, 14 empty bands): 67 s on 4 vCPUs (Intel Xeon).", "Together these used 1.7 vCPU-hours."]}}